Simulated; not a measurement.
{"material": "amorphous Ta₆₃Ti₃₇ oxide", "nominal_atomic_percent": {"O": 69.83, "Ta": 19.0, "Ti": 11.16}, "how_its_cells_were_made": "The learned potential PET-MAD-S 1.6 cooled 6 melts of about 98 atoms (starting temperature 3900 to 4400 K) at 86 to 96 K/ps, with its pressure corrected to DFT's, to 45% of their starting temperature, and then to 300 K in a few ps. VASP, in r²SCAN+rVV10 without spin, then relaxed each glass's atoms and volume at 0 K. Springs kept the hot anions from pairing. So fast a quench leaves more disorder than a real glass has, and the composition may really crystallise or unmix.", "cell": "Number 5 of 6. One cell's values scatter about the glass's.", "atoms_in_the_cell": {"O": 67, "Ta": 18, "Ti": 11}, "structure": {"method": "A learned potential's quench, last relaxed in r²SCAN+rVV10 by our DFT code.", "cubic_cell_side_angstrom": 10.9, "positions_angstrom": {"O": [[4.46, 9.84, 2.83], [3.34, 7.72, 5.41], [9.04, 10.72, 1.62], [7.24, 7.35, 10.55], [1.88, 0.78, 4.56], [8.47, 2.84, 6.37], [5.96, 3.02, 1.33], [10.73, 0.92, 6.17], [9.68, 6.56, 10.39], [7.58, 5.97, 8.5], [0.48, 10.58, 8.75], [4.89, 6.76, 8.92], [5.42, 10.03, 5.61], [0.42, 6.59, 3.4], [4.86, 1.66, 9.54], [7.39, 8.83, 7.84], [5.85, 4.4, 3.63], [1.59, 5.83, 5.45], [7.4, 6.09, 2.67], [3.14, 5.41, 3.26], [4.77, 6.29, 0.83], [5.96, 7.08, 6.19], [10.1, 7.47, 8.15], [2.92, 7.55, 2.15], [9.17, 7.98, 1.86], [7.7, 8.18, 4.39], [0.97, 3.0, 6.77], [1.57, 8.96, 3.79], [3.09, 4.12, 10.81], [3.83, 1.0, 0.65], [8.32, 2.76, 2.83], [3.97, 5.37, 6.5], [1.29, 4.89, 1.44], [1.55, 5.45, 8.16], [7.76, 0.64, 8.6], [8.96, 9.44, 10.03], [10.54, 1.01, 3.62], [2.93, 8.02, 7.99], [4.66, 8.81, 0.14], [6.72, 8.66, 1.93], [10.02, 1.88, 8.53], [2.64, 3.35, 4.95], [9.33, 4.95, 1.85], [6.29, 4.12, 7.18], [5.47, 3.99, 9.72], [3.45, 3.06, 2.07], [0.28, 2.36, 1.31], [5.77, 1.4, 7.04], [0.12, 3.6, 3.94], [4.82, 1.81, 4.08], [3.42, 3.19, 7.6], [1.72, 2.15, 9.72], [6.42, 10.83, 0.07], [10.89, 4.26, 10.1], [5.16, 7.14, 3.58], [5.19, 10.14, 8.55], [7.04, 10.79, 3.43], [2.86, 9.75, 9.74], [0.93, 9.31, 6.32], [2.5, 0.47, 7.39], [7.31, 4.98, 0.39], [8.05, 5.41, 5.31], [8.76, 1.84, 0.24], [9.75, 4.77, 7.67], [2.33, 6.82, 10.59], [8.07, 10.89, 6.16], [9.78, 9.57, 4.12]], "Ta": [[6.47, 10.47, 7.1], [7.25, 4.21, 2.17], [4.94, 8.19, 2.03], [8.32, 9.36, 2.92], [5.16, 2.88, 8.01], [8.45, 7.89, 9.04], [9.63, 1.63, 2.06], [6.76, 6.64, 4.51], [0.57, 10.22, 4.67], [4.44, 2.8, 0.26], [2.21, 7.08, 4.0], [4.08, 3.52, 3.69], [10.71, 5.73, 8.86], [2.23, 4.55, 6.6], [4.54, 10.64, 10.27], [8.14, 0.24, 10.4], [1.89, 9.73, 7.9], [0.91, 1.57, 8.18]], "Ti": [[4.29, 7.08, 6.84], [8.53, 6.58, 0.96], [8.04, 4.57, 6.87], [0.02, 4.98, 2.76], [1.21, 3.45, 0.15], [6.29, 5.77, 9.8], [9.02, 1.3, 7.02], [3.03, 5.87, 1.24], [0.83, 2.2, 4.93], [3.57, 7.78, 9.79], [5.36, 0.04, 3.99]]}}, "density": {"method": "The volume that VASP's r²SCAN+rVV10 gave after the learned potential's quench.", "known_error": "It was 4% from the measured density (root mean square) in 45 oxide glasses and dense films.", "g_per_cm3": 6.23}, "thermal_conductivity": {"method": "Calculated by the harmonic theory of Allen and Feldman, in r²SCAN+rVV10 without spin, by our plane-wave PAW DFT code. That relaxed the cell's atoms again at its volume, to 0.003 eV/Å, and found its force constants by perturbation theory, at 500 eV and Γ. They were interpolated to 4×4×4 wavevectors, with the long-ranged forces of the Born charges. A mode's diffusivity sums its couplings to the others by the heat flux, and we gave that sum's delta function a Gaussian's standard deviation of 1.2 meV, which is four spacings of the lower half of the modes. The modes have Bose–Einstein statistics, and the structure is frozen at every temperature. Anharmonicity, the long free paths of sound waves, any electrons' heat and a film's interfaces are left out.", "known_error": "It usually reads low, and it failed its check on films. For about 55 bulk oxide glasses at room temperature, it gave a median 0.8 of the measured value, and 0.65 to 1.1 for eight in ten. About a quarter of those were measured as diffusivities, which we multiplied by our own heat capacities. For 19 oxide and nitride films the median was 0.8 too, but that range was 0.5 to 1.6, and it predicted the changes between one laboratory's films no better than assuming none. In–Zn and In–Ga–Zn oxides read 0.45 to 0.75, and no oxide of Hf or Zr could be checked. Other temperatures are nearly unchecked, and the cold values can be much lower still, as Si₃N₄'s was at 100 K.", "at_300_k_w_per_m_k": 0.664, "along_x_y_and_z_at_300_k_w_per_m_k": [0.616, 0.716, 0.659], "by_temperature_w_per_m_k": {"100 K": 0.33, "150 K": 0.452, "200 K": 0.544, "250 K": 0.612, "300 K": 0.664, "400 K": 0.732, "500 K": 0.772, "600 K": 0.797}}, "dielectric_response": {"method": "Perturbation theory in r²SCAN+rVV10 by our DFT code, on a shifted 2×2×2 mesh, with the ions' part from the harmonic modes at Γ. One soft mode can dominate that part in a cell.", "known_error": "These weren't themselves checked against measurements. In 356 oxide cells both constants were a median 2% above those of a method in VASP, whose static constant erred by about 25% against measured oxides. That one was 1.6 to 1.8 times too high for five of nine films with much La or Zr, and only 0.4 to 0.6 of the four highest measured constants, those of Nb₂O₅, SrTa₂O₆, LaLuO₃ and a bismuth borate.", "electronic_dielectric_constant": 4.45, "static_dielectric_constant": 17.7, "mean_born_charges_e": {"O": -2.47, "Ta": 6.21, "Ti": 4.9}}, "run_times": ["r²SCAN+rVV10 relaxation, perturbation theory with a field and Allen–Feldman sums in our DFT code (96 atoms): 448 s on 16 vCPUs (AMD EPYC)."]}